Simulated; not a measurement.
{"material": "amorphous SiO₂/largely crystalline HfO₂ with an oxide layer of 75% Cs and 25% Pb", "family": "dipole layers between amorphous silica and largely crystalline hafnia", "design": {"dopant": "Cs", "codopant": "Pb", "share": 25}, "added_cations_1e14_per_cm2": {"Cs": 5.44, "Pb": 1.81}, "method": "Learned potentials made this structure. NEP89 quenched the two films, and PET-MAD relaxed them, and then, with every mass set to 25 u, melted the middle of the stack at 5000 K, held it at 3200 K for 4.5 ps, cooled it to 1400 K in 9 ps and then to 100 K, and relaxed it. r²SCAN at 500 eV (PAW, Γ point, dipole correction) then relaxed it for up to 12 steps, towards 0.12 eV/Å. Atoms tagged 0 stayed where the potentials put them, and those tagged 2 moved as one body. The undoped stacks' and crystalline oxides' values were calculated beforehand in the DFT code, with the same PAW files. A threshold shift is the vacuum step of a blank, which is the same stack with a layer of HfO₂, less this stack's.", "check_against_measurements": "This method missed its check: for six elements, differences between mean shifts were 0.32 V off, where 0.25 was allowed and predicting no change gives 0.44. That supports a large change's direction, and not its size. The other quantities are unchecked. No measured shift was compared for Cs. No measured shift was compared for Pb.", "limits": "There is no silicon channel, gate metal or fixed charge, and the layer was put at the interface by hand. The potentials have no explicit long-range electrostatics. PET-MAD's energies favour large dipoles more than r²SCAN's do, so it probably exaggerates differences between layers. The slab's free faces can set its gap. The melt's height is fixed by an assumed volume for each oxide, which the added thickness mostly repeats.", "note": "This is one small glass. Its step scatters from glass to glass by 0.6 to 1.2 V, depending on the layer, so only the mean of many is a prediction. A state's shares are as the DFT code divides it among the atoms, and another division would give other shares.", "zero_of_the_shifts": "The blank only adds HfO₂ to HfO₂, which should shift nothing, yet its vacuum step lies 0.26 ± 0.05 V from that of the stack with no layer, for an unknown cause. So the zero of these shifts is unsure by about that much, and those from the blank were mostly more negative than the measured ones.", "threshold_shift_of_all_cells_V": {"mean": -2.036, "standard_error": 0.105, "cells": 127, "mean_from_the_stack_with_no_layer": -1.767}, "r2SCAN": {"vacuum_step_hafnia_less_silica_eV": 1.073, "slab_gap_eV": 2.139, "highest_filled_state_shares": {"O": 0.9, "Si": 0.0, "Hf": 0.05, "Cs": 0.04, "Pb": 0.01}, "lowest_empty_state_shares": {"O": 0.44, "Si": 0.07, "Hf": 0.0, "Cs": 0.0, "Pb": 0.49}, "threshold_shift_V": -2.775, "largest_force_left_eV_per_angstrom": 0.087, "dopants": {"Cs": {"effective_coordination_number": 4.41, "oxygen_bond_angstrom": 2.995, "share_of_its_oxygens_on_Si": 0.37, "share_of_its_oxygens_on_Hf": 0.63}, "Pb": {"effective_coordination_number": 2.42, "oxygen_bond_angstrom": 2.222, "share_of_its_oxygens_on_Si": 0.6, "share_of_its_oxygens_on_Hf": 0.4}}, "Si_O_Si_bridges": 45, "oxygens_on_one_Si": 5, "O_O_bonds": 0}, "structure_from_the_learned_potentials": {"cell_angstrom": [10.5, 10.5, 30.0], "elements": "O O O O O Si Si Si Si O Si Si O O O O O O O O Si Si O O Si Si O O O O Si O O Si Si O O Si O O Si Si Si Si O Si O O O O O O Si Si O O O Si O O O O O Si O O O O O Si O O Hf O Hf Hf Hf Hf O O O O O O O O O O O Hf O O O O O O O O O O O O O O Hf Hf Hf O O O O O Hf Hf Hf O O O O O Hf Hf Hf Hf Hf Hf O Hf O Hf Hf O O O O O Hf Hf O O Hf O O O O Cs Pb Cs Cs Cs Pb O O O O Cs Cs", "tags": "0110100111100100111001010110001111000011111110111000011100000000001110012211112111212112212221211212122112122121212112121221222211221111212221121111111111111", "positions_angstrom": [[1.5, 6.109, 8.495], [9.396, 9.726, 11.873], [9.839, 1.961, 11.998], [9.453, 1.032, 5.168], [3.978, 3.103, 10.081], [4.208, 8.184, 6.173], [9.647, 2.476, 5.963], [7.087, 3.977, 9.336], [6.167, 0.617, 12.238], [5.61, 7.358, 11.222], [5.057, 1.96, 9.622], [3.072, 6.487, 8.362], [7.533, 4.379, 7.865], [1.225, 9.61, 10.827], [8.498, 3.562, 5.55], [2.8, 2.696, 7.487], [2.322, 1.124, 9.849], [2.805, 0.435, 12.419], [4.365, 5.042, 11.826], [9.347, 2.106, 7.526], [7.524, 4.675, 6.278], [10.16, 9.527, 10.44], [7.769, 8.031, 7.607], [3.89, 9.418, 10.636], [6.704, 9.218, 7.637], [10.467, 6.745, 8.857], [8.129, 3.372, 10.476], [3.265, 4.152, 5.403], [8.193, 6.123, 5.894], [9.105, 8.671, 5.367], [2.611, 10.388, 10.918], [7.654, 1.296, 12.429], [9.451, 0.278, 9.608], [8.466, 2.922, 12.019], [9.963, 10.041, 5.68], [0.976, 9.902, 5.16], [5.645, 8.907, 6.452], [2.952, 1.328, 8.352], [5.497, 1.366, 11.021], [3.041, 1.287, 14.92], [3.397, 3.761, 11.512], [4.995, 5.974, 10.679], [9.263, 0.579, 12.763], [3.653, 1.352, 13.481], [9.754, 5.502, 9.534], [2.338, 2.895, 5.931], [6.323, 9.595, 11.788], [3.74, 6.52, 9.812], [1.863, 4.138, 11.36], [3.351, 7.867, 7.526], [0.69, 3.065, 5.799], [9.98, 10.101, 7.302], [4.397, 5.188, 6.041], [5.428, 8.852, 10.617], [6.015, 9.048, 9.131], [3.674, 2.832, 12.817], [5.934, 4.643, 5.838], [2.359, 10.478, 5.775], [3.961, 5.355, 7.61], [3.424, 9.337, 5.353], [2.252, 0.192, 7.408], [2.692, 1.472, 5.181], [4.458, 0.77, 8.616], [8.807, 7.499, 6.5], [10.143, 7.243, 7.363], [4.354, 6.725, 5.426], [10.106, 8.071, 9.768], [6.175, 5.151, 9.94], [6.276, 2.641, 8.897], [9.003, 0.622, 8.083], [7.481, 0.161, 7.654], [9.492, 0.42, 14.283], [3.946, 5.063, 24.411], [5.096, 3.312, 24.836], [8.234, 8.489, 20.718], [5.6, 3.519, 19.374], [0.336, 6.867, 19.058], [0.08, 10.341, 19.594], [10.346, 3.322, 24.84], [0.53, 6.89, 17.195], [1.902, 6.831, 20.947], [1.495, 3.336, 21.248], [2.654, 3.32, 24.786], [6.49, 1.574, 19.319], [5.416, 5.063, 23.022], [9.226, 3.268, 20.616], [9.422, 6.845, 20.944], [5.415, 8.565, 23.019], [10.342, 10.321, 24.835], [5.61, 10.112, 19.369], [7.9, 10.319, 24.785], [7.942, 8.569, 22.828], [5.417, 1.566, 23.017], [6.762, 3.353, 21.196], [2.651, 10.317, 24.782], [9.273, 10.314, 21.083], [10.182, 3.265, 17.086], [2.695, 1.572, 22.827], [4.417, 5.396, 19.645], [2.693, 8.57, 22.823], [1.608, 8.85, 19.087], [5.093, 10.316, 24.832], [5.09, 6.814, 24.834], [6.969, 5.025, 19.096], [5.811, 6.814, 19.061], [1.281, 10.322, 23.309], [2.59, 1.623, 20.752], [7.944, 5.068, 22.83], [10.342, 6.818, 24.836], [4.479, 8.245, 19.727], [7.899, 6.822, 24.785], [5.626, 6.78, 17.187], [6.534, 3.316, 23.31], [8.045, 1.565, 20.666], [1.284, 3.322, 23.311], [3.88, 0.116, 20.338], [6.846, 6.816, 21.119], [7.946, 1.571, 22.829], [6.747, 10.257, 21.175], [7.903, 3.319, 24.787], [2.741, 4.908, 20.638], [3.944, 8.565, 24.408], [9.194, 8.568, 24.413], [8.293, 5.125, 20.681], [6.53, 6.815, 23.311], [9.197, 5.068, 24.414], [2.65, 6.82, 24.778], [3.949, 1.565, 24.411], [9.29, 1.292, 18.987], [0.029, 3.33, 18.922], [6.532, 10.317, 23.31], [0.165, 8.57, 23.023], [4.997, 3.15, 17.538], [9.571, 5.234, 19.04], [1.464, 10.33, 21.22], [5.101, 10.446, 17.49], [9.198, 1.571, 24.414], [2.801, 8.73, 20.628], [0.167, 1.574, 23.023], [2.695, 5.065, 22.825], [1.279, 6.819, 23.307], [6.972, 8.599, 19.076], [1.356, 1.561, 19.179], [0.165, 5.07, 23.021], [5.237, 0.8, 13.533], [7.72, 1.729, 16.447], [3.554, 1.495, 17.211], [0.688, 3.373, 14.389], [1.0, 9.359, 15.852], [8.446, 5.564, 16.353], [0.507, 3.693, 9.661], [8.314, 3.887, 13.204], [1.582, 4.843, 19.058], [3.911, 3.064, 20.4], [9.608, 8.627, 19.102], [6.078, 8.775, 15.376], [3.166, 5.399, 16.651]]}, "structure_after_r2SCAN": {"cell_angstrom": [10.5, 10.5, 30.0], "elements": "O O O O O Si Si Si Si O Si Si O O O O O O O O Si Si O O Si Si O O O O Si O O Si Si O O Si O O Si Si Si Si O Si O O O O O O Si Si O O O Si O O O O O Si O O O O O Si O O Hf O Hf Hf Hf Hf O O O O O O O O O O O Hf O O O O O O O O O O O O O O Hf Hf Hf O O O O O Hf Hf Hf O O O O O Hf Hf Hf Hf Hf Hf O Hf O Hf Hf O O O O O Hf Hf O O Hf O O O O Cs Pb Cs Cs Cs Pb O O O O Cs Cs", "tags": "0110100111100100111001010110001111000011111110111000011100000000001110012211112111212112212221211212122112122121212112121221222211221111212221121111111111111", "positions_angstrom": [[1.5, 6.109, 8.495], [9.421, 9.764, 11.884], [9.817, 2.001, 11.969], [9.453, 1.032, 5.168], [3.953, 3.116, 10.06], [4.208, 8.184, 6.173], [9.647, 2.476, 5.963], [7.062, 3.973, 9.328], [6.148, 0.65, 12.242], [5.608, 7.38, 11.196], [5.044, 1.984, 9.618], [3.072, 6.487, 8.362], [7.533, 4.379, 7.865], [1.231, 9.582, 10.768], [8.498, 3.562, 5.55], [2.8, 2.696, 7.487], [2.307, 1.126, 9.835], [2.785, 0.429, 12.396], [4.391, 5.041, 11.817], [9.347, 2.106, 7.526], [7.524, 4.675, 6.278], [10.152, 9.52, 10.449], [7.769, 8.031, 7.607], [3.88, 9.424, 10.6], [6.704, 9.218, 7.637], [10.466, 6.738, 8.866], [8.092, 3.334, 10.442], [3.265, 4.152, 5.403], [8.193, 6.123, 5.894], [9.105, 8.671, 5.367], [2.6, 10.384, 10.906], [7.648, 1.302, 12.444], [9.446, 0.27, 9.6], [8.418, 2.922, 12.009], [9.963, 10.041, 5.68], [0.976, 9.902, 5.16], [5.645, 8.907, 6.452], [2.952, 1.328, 8.352], [5.551, 1.434, 11.005], [2.956, 1.342, 14.894], [3.384, 3.789, 11.494], [5.003, 5.988, 10.678], [9.278, 0.621, 12.772], [3.596, 1.368, 13.478], [9.751, 5.479, 9.507], [2.338, 2.895, 5.931], [6.312, 9.644, 11.743], [3.741, 6.516, 9.806], [1.874, 4.243, 11.299], [3.351, 7.867, 7.526], [0.69, 3.065, 5.799], [9.98, 10.101, 7.302], [4.397, 5.188, 6.041], [5.419, 8.874, 10.608], [6.006, 9.048, 9.113], [3.62, 2.829, 12.764], [5.934, 4.643, 5.838], [2.359, 10.478, 5.775], [3.961, 5.355, 7.61], [3.424, 9.337, 5.353], [2.252, 0.192, 7.408], [2.692, 1.472, 5.181], [4.458, 0.77, 8.616], [8.807, 7.499, 6.5], [10.143, 7.243, 7.363], [4.354, 6.725, 5.426], [10.074, 8.059, 9.772], [6.173, 5.173, 9.915], [6.224, 2.672, 8.837], [9.003, 0.622, 8.083], [7.481, 0.161, 7.654], [9.512, 0.51, 14.29], [3.775, 5.375, 24.439], [4.925, 3.624, 24.863], [8.049, 8.805, 20.743], [5.436, 3.837, 19.413], [0.167, 7.169, 19.149], [-0.096, 10.649, 19.633], [10.175, 3.634, 24.867], [0.343, 7.184, 17.275], [1.718, 7.133, 20.945], [1.314, 3.64, 21.258], [2.483, 3.632, 24.814], [6.317, 1.882, 19.361], [5.246, 5.375, 23.05], [9.057, 3.572, 20.67], [9.248, 7.168, 20.962], [5.245, 8.877, 23.047], [10.172, 10.633, 24.862], [5.423, 10.421, 19.429], [7.73, 10.631, 24.813], [7.772, 8.881, 22.856], [5.246, 1.878, 23.044], [6.588, 3.678, 21.212], [2.481, 10.628, 24.81], [9.096, 10.626, 21.114], [10.022, 3.551, 17.148], [2.525, 1.884, 22.855], [4.255, 5.697, 19.687], [2.523, 8.882, 22.85], [1.44, 9.164, 19.123], [4.922, 10.627, 24.86], [4.92, 7.125, 24.862], [6.808, 5.341, 19.116], [5.628, 7.119, 19.11], [1.111, 10.633, 23.337], [2.413, 1.93, 20.787], [7.774, 5.379, 22.858], [10.171, 7.13, 24.863], [4.307, 8.556, 19.774], [7.729, 7.134, 24.813], [5.423, 7.074, 17.23], [6.364, 3.628, 23.338], [7.872, 1.876, 20.704], [1.114, 3.634, 23.339], [3.699, 0.421, 20.374], [6.671, 7.132, 21.132], [7.775, 1.883, 22.856], [6.571, 10.557, 21.194], [7.732, 3.631, 24.814], [2.574, 5.205, 20.664], [3.773, 8.876, 24.436], [9.024, 8.88, 24.441], [8.116, 5.431, 20.718], [6.36, 7.127, 23.338], [9.027, 5.38, 24.442], [2.479, 7.132, 24.806], [3.778, 1.877, 24.438], [9.124, 1.614, 19.031], [-0.122, 3.624, 18.997], [6.362, 10.629, 23.337], [-0.005, 8.882, 23.051], [4.885, 3.471, 17.551], [9.42, 5.521, 19.103], [1.282, 10.644, 21.243], [4.908, 10.778, 17.54], [9.027, 1.882, 24.442], [2.626, 9.045, 20.664], [-0.003, 1.886, 23.051], [2.524, 5.377, 22.853], [1.109, 7.131, 23.334], [6.789, 8.914, 19.08], [1.209, 1.857, 19.185], [-0.005, 5.381, 23.049], [5.186, 0.832, 13.505], [7.553, 2.058, 16.552], [3.425, 1.846, 17.243], [0.549, 3.366, 14.596], [1.001, 9.583, 16.08], [8.324, 5.836, 16.438], [0.477, 3.652, 9.734], [8.221, 3.937, 13.136], [1.437, 5.125, 19.075], [3.726, 3.359, 20.382], [9.429, 8.942, 19.13], [6.241, 9.083, 15.714], [2.994, 5.743, 16.655]]}, "run_times": ["melt and quench of 2 cells with the learned potential PET-MAD, 64 runs (157 atoms): 2,016 to 4,639 s each on 4 vCPUs (AMD EPYC, Intel Xeon).", "r²SCAN relaxation, 127 runs (157 atoms): 111 to 1,214 s each on 16 vCPUs (AMD EPYC, Intel Xeon).", "HSE06 single point, 4 runs (157 atoms): 427 to 659 s each on 16 vCPUs (AMD EPYC)."]}